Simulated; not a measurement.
{"formula": "C15H11ClO2", "space_group": "P2_1", "property": "effective masses", "method": {"name": "r²SCAN+rVV10 without spin–orbit coupling or phonons, as the bare bands' conductivity masses, averaged over each edge's carriers at 300 K", "program": "The DFT code and BoltzTraP2 26.3.1"}, "notes": ["A carrier's mass is the harmonic mean over directions.", "The distance to the next band is the least at one k-point, among the states within 0.1 eV of the edge.", "Values are capped at 50 mₑ. A heavier mass is only rough, and the interpolation's noise can make it far too light.", "Coordinates of k are in the reciprocal axes of the conventional cell.", "The remaining notes are on the crystal's structure and ground state.", "In a crystal of molecules, the gap in r²SCAN+rVV10 was typically 35 to 45% narrower than by G₀W₀ in our tests."], "values": {"electron_mass_mₑ": 4.5, "electron_masses_by_direction_mₑ": {"along a": 2.3, "along b": 4.2, "along c": "over 50"}, "electron_density_of_states_mass_mₑ": 4.3, "effective_density_of_conduction_states_at_300_K_per_cm3": 2.3e+20, "conduction_bottom_at": "zone-boundary point k = (0.5, 0, −0.5)", "distance_to_the_next_conduction_band_eV": 0.04, "hole_mass_mₑ": 7.9, "hole_masses_by_direction_mₑ": {"along a": 3.8, "along b": 9.7, "normal to the ab plane": "over 50"}, "hole_density_of_states_mass_mₑ": 8.7, "effective_density_of_valence_states_at_300_K_per_cm3": 6.5e+20, "valence_top_at": "near k = (0.49, 0.35, 0.09)", "distance_to_the_next_valence_band_eV": 0.0}, "structure": {"cell": {"a": 5.333, "b": 7.712, "c": 13.953, "beta": 90.93}, "sites": [["C", "2a", 0.022, 0, 0.4296], ["C", "2a", 0.0087, 0.6942, 0.8183], ["C", "2a", 0.0418, 0.0504, 0.252], ["C", "2a", 0.0453, 0.3797, 0.7948], ["C", "2a", 0.0887, 0.4695, 0.1072], ["C", "2a", 0.0823, 0.5776, 0.6521], ["C", "2a", 0.089, 0.5161, 0.4816], ["C", "2a", 0.1243, 0.9557, 0.9513], ["C", "2a", 0.1433, 0.34, 0.1736], ["C", "2a", 0.2172, 0.6824, 0.8793], ["C", "2a", 0.2786, 0.8112, 0.945], ["C", "2a", 0.3019, 0.6735, 0.6429], ["C", "2a", 0.3104, 0.61, 0.475], ["C", "2a", 0.3078, 0.3893, 0.8338], ["C", "2a", 0.4179, 0.6896, 0.5548], ["H", "2a", 0.0037, 0.4577, 0.4184], ["H", "2a", 0.0773, 0.8516, 0.1449], ["H", "2a", 0.0329, 0.27, 0.7458], ["H", "2a", 0.1716, 0.0572, 1.0023], ["H", "2a", 0.1952, 0.9277, 0.4238], ["H", "2a", 0.2131, 0.5799, 0.1019], ["H", "2a", 0.244, 0.0395, 0.2649], ["H", "2a", 0.3077, 0.3524, 0.2198], ["H", "2a", 0.3817, 0.7402, 0.7046], ["H", "2a", 0.4436, 0.7967, 0.9905], ["H", "2a", 0.4117, 0.2643, 0.4523], ["O", "2a", 0.3809, 0.5419, 0.8754], ["O", "2a", 0.4587, 0.2729, 0.8334], ["Cl", "2a", 0.4495, 0.6355, 0.364]], "relaxed_in": "r²SCAN+rVV10", "starting_structure": "a measured one from the Crystallography Open Database"}, "ground_state": {"method": "r²SCAN+rVV10", "program": "dft", "energy_above_hull_meV_per_atom": 203, "magnetic_order": "none"}, "notes_on_the_results": {"notes": ["Electrons, whose edge lies at the zone-boundary point k = (0.5, 0, −0.5): 2.30 mₑ along a, 4.25 along b and 290 along c, with a harmonic mean of 4.45. Their density-of-states mass, with all bands and valleys, is 4.34 mₑ. At the edge's own wavevector, the next band lies 0.19 eV higher. Among the states within 0.1 eV of the edge, that vertical distance falls to about 0.04 eV.", "Holes, whose edge lies at a point near k = (0.49, 0.35, 0.09): 3.76 mₑ along a, 9.69 along b and 86 normal to the ab plane, with a harmonic mean of 7.88. Their density-of-states mass, with all bands and valleys, is 8.74 mₑ. At the edge's own wavevector, the next band lies 0.06 eV lower. Among the states within 0.1 eV of the edge, that vertical distance falls to zero."], "on_the_method": {"known_error": "We have no test on crystals of molecules or on bands as narrow as its electrons' and holes', whose masses depend strongly on the functional, and whose real carriers often hop as small polarons."}}, "run_times": {"this_property": ["r²SCAN+rVV10 single point with band energies, 6 runs (58 atoms, 24 k-points): from 21 s (bands at 2 k-points) to 2.3 min (bands at 320 k-points) on 16 vCPUs (Intel Xeon), summing to 7.3 min.", "BoltzTraP2, band interpolation and Boltzmann transport (58 atoms, 12 bands, 273 irreducible k-points): 6 s on 4 vCPUs (AMD EPYC).", "Together these used 2.0 vCPU-hours."]}}